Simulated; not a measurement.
{"formula": "AgBr5", "space_group": "P2_1/m", "property": "band gap", "method": {"name": "HSE06, without phonons or spin–orbit coupling, but for the values that name the coupling", "program": "dft", "known_error": "In our tests on 80 compounds of Cu or Ag, HSE06 missed the measured gap by 0.35 eV on average, and was usually too narrow."}, "notes": ["HSE06's band edges were sought on its k-mesh, at points where the ground state's bands lie at or near their edges, and where its own levels pointed to a narrower gap. So a place that symmetry doesn't fix is usually taken from those bands, and is only rough.", "Coordinates of k are in the reciprocal axes of the conventional cell."], "structure": {"cell": {"a": 5.711, "b": 11.671, "c": 6.341, "beta": 103.83}, "sites": [["Ag", "2e", 0.2092, 0.25, 0.1291], ["Br", "2e", 0.663, 0.25, 0.2941], ["Br", "4f", 0.1068, 0.5743, 0.9187], ["Br", "4f", 0.274, 0.1505, 0.6734]], "relaxed_in": "r²SCAN+rVV10", "starting_structure": "a calculated one from the Alexandria database"}, "values": {"band_gap_eV": 2.4, "gap_type": "indirect", "valence_top_at": "zone-boundary point k = (0.5, 0, −0.5)", "conduction_bottom_at": "near k = (0, 0.33, 0)", "least_direct_gap_eV": 2.66, "least_direct_gap_at": "near k = (0, 0.33, 0)", "band_gap_with_spin_orbit_eV": 2.37}, "ground_state": {"method": "r²SCAN+rVV10", "program": "dft", "energy_above_hull_meV_per_atom": 126, "band_gap_eV": 1.61, "magnetic_order": "none"}, "notes_on_the_results": {"notes": ["The gap with spin–orbit coupling is HSE06's, less the 0.03 eV that the coupling takes from the gap in r²SCAN on this structure."]}, "run_times": {"this_property": ["HSE06 single point with band energies (12 atoms, 20 k-points, bands at 9 k-points): 11 s on 16 vCPUs (AMD EPYC).", "r²SCAN single point, 2 runs (12 atoms): 9 s (20 k-points) and 26 s (100 k-points) on 4 vCPUs (Intel Xeon).", "r²SCAN single point with band energies (12 atoms, 20 k-points, bands at 77 k-points): 11 s on 16 vCPUs (Intel Xeon).", "r²SCAN single point with band energies, 2 runs (12 atoms, 20 k-points): 12 s (bands at 10 k-points) and 23 s (bands at 32 k-points) on 4 vCPUs (Intel Xeon).", "r²SCAN+SOC single point with band energies (12 atoms, 20 k-points, with a search for the band edges over many further k-points): 14 s on 16 vCPUs (Intel Xeon).", "Together these used 14 vCPU-minutes.", "Of these, the runs added for a study of the band edges with spin–orbit coupling (methods run: r²SCAN, r²SCAN+SOC) used 11 vCPU-minutes.", "A calculation may also rest on runs that weren't added for it."]}}